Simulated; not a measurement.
{"formula": "CuMgMn3O8", "space_group": "Cm", "property": "infrared spectrum", "method": {"name": "r²SCAN+U (U = 1.7 eV on Mn), from the harmonic vibrations at Γ and the Born charges, with those charges from Berry phases, and with the electronic permittivity in HSE06", "program": "dft", "known_error": "In our tests of r²SCAN on 200 measured infrared and Raman lines of 41 crystals, half of the frequencies were within 1.6% and nine in ten within 7%, soft ones worst, but no intensity was compared with a measurement; none of those tests was on a magnet."}, "notes": ["In our tests HSE06's electronic permittivity was 5% below the measured one in MnO, and 7 to 25% below PBEsol+U's in four oxides.", "By symmetry, the optical modes are 21A′ + 15A″, seen in both Raman and infrared spectra.", "Only a few kinds of bond are examined in naming a mode's motion, so it may also stretch others.", "The lines are at their harmonic, transverse frequencies. Stability away from Γ wasn't calculated. Intensities are areas, averaged over directions and for a mole of the formula as it's written. A relative one has the largest as 100. Brackets give the direction of the field that is absorbed. Only the main shares of the kinetic energy are given.", "The remaining notes are on the crystal's structure and ground state.", "r²SCAN binds monovalent Cu in oxides too weakly against divalent Cu and the metal, by about 0.1 eV for each Cu atom in our test against measurement. So it makes Cu₂O unstable against CuO and Cu, though the real one is stable.", "r²SCAN+U can choose the wrong magnetic order, or give one to a crystal that really has none."], "caution": "The crystal's structure or ground state is in some doubt; see the notes after the results.", "structure": {"cell": {"a": 10.619, "b": 5.732, "c": 5.728, "beta": 126.55}, "sites": [["Cu", "2a", 0, 0, 0], ["Mg", "2a", 0.3851, 0, 0.6404], ["Mn", "2a", 0.9979, 0, 0.4877], ["Mn", "4b", 0.2501, 0.2554, 0.9957], ["O", "2a", 0.2616, 0, 0.2228], ["O", "2a", 0.2299, 0, 0.743], ["O", "2a", 0.7749, 0, 0.2476], ["O", "2a", 0.7296, 0, 0.7686], ["O", "4b", 0.0224, 0.2249, 0.7657], ["O", "4b", 0.4691, 0.2778, 0.2208]], "relaxed_in": "r²SCAN+U (U = 1.7 eV on Mn)", "starting_structure": "a calculated one from the Materials Project"}, "values": {"infrared_active_lines": 36, "strongest_line_cm-1": 440, "its_intensity_km_per_mol": 2940, "total_intensity_km_per_mol": 10777, "highest_polar_longitudinal_frequency_cm-1": 737, "lines": [{"frequency_cm-1": 128, "symmetry": "A′ (⊥ b)", "relative_intensity": 0, "raman_active": true, "kinetic_energy": "Cu 72%, Mn 20%"}, {"frequency_cm-1": 176, "symmetry": "A″ (∥ b)", "relative_intensity": 0, "raman_active": true, "kinetic_energy": "Cu 52%, Mn 32%, O 16%"}, {"frequency_cm-1": 193, "symmetry": "A″ (∥ b)", "relative_intensity": 0, "raman_active": true, "kinetic_energy": "Mn 77%, O 21%"}, {"frequency_cm-1": 217, "symmetry": "A′ (⊥ b)", "relative_intensity": 0, "raman_active": true, "kinetic_energy": "Mn 32%, Cu 32%, O 22%"}, {"frequency_cm-1": 248, "symmetry": "A″ (∥ b)", "relative_intensity": 0, "raman_active": true, "kinetic_energy": "Mn 55%, Mg 23%, O 16%"}, {"frequency_cm-1": 249, "symmetry": "A′ (⊥ b)", "relative_intensity": 0, "raman_active": true, "kinetic_energy": "O 41%, Mg 36%"}, {"frequency_cm-1": 269, "symmetry": "A′ (⊥ b)", "relative_intensity": 2, "raman_active": true, "kinetic_energy": "Mn 36%, O 31%, Mg 27%"}, {"frequency_cm-1": 286, "symmetry": "A″ (∥ b)", "relative_intensity": 0, "raman_active": true, "kinetic_energy": "Mn 48%, Mg 30%"}, {"frequency_cm-1": 299, "symmetry": "A′ (⊥ b)", "relative_intensity": 4, "raman_active": true, "kinetic_energy": "O 56%, Mn 28%"}, {"frequency_cm-1": 320, "symmetry": "A′ (⊥ b)", "relative_intensity": 10, "raman_active": true, "kinetic_energy": "Mg 35%, Mn 25%, Cu 21%"}, {"frequency_cm-1": 335, "symmetry": "A″ (∥ b)", "relative_intensity": 0, "raman_active": true, "kinetic_energy": "O 81%, Mn 18%"}, {"frequency_cm-1": 364, "symmetry": "A′ (⊥ b)", "relative_intensity": 12, "raman_active": true, "kinetic_energy": "O 64%, Mn 28%"}, {"frequency_cm-1": 377, "symmetry": "A″ (∥ b)", "relative_intensity": 3, "raman_active": true, "kinetic_energy": "O 40%, Mn 39%, Mg 19%"}, {"frequency_cm-1": 391, "symmetry": "A′ (⊥ b)", "relative_intensity": 6, "raman_active": true, "kinetic_energy": "Mn 39%, O 36%, Mg 23%"}, {"frequency_cm-1": 417, "symmetry": "A″ (∥ b)", "relative_intensity": 6, "raman_active": true, "kinetic_energy": "O 84%, Mn 15%", "motion": "stretches Mn–O"}, {"frequency_cm-1": 431, "symmetry": "A″ (∥ b)", "relative_intensity": 77, "raman_active": true, "kinetic_energy": "O 82%, Mn 16%", "motion": "stretches Mn–O"}, {"frequency_cm-1": 440, "symmetry": "A′ (⊥ b)", "relative_intensity": 100, "raman_active": true, "kinetic_energy": "O 72%, Mn 22%", "motion": "stretches Mn–O"}, {"frequency_cm-1": 442, "symmetry": "A″ (∥ b)", "relative_intensity": 60, "raman_active": true, "kinetic_energy": "O 83%", "motion": "stretches Mn–O"}, {"frequency_cm-1": 454, "symmetry": "A′ (⊥ b)", "relative_intensity": 6, "raman_active": true, "kinetic_energy": "O 80%"}, {"frequency_cm-1": 472, "symmetry": "A″ (∥ b)", "relative_intensity": 0, "raman_active": true, "kinetic_energy": "O 92%", "motion": "stretches Mn–O"}, {"frequency_cm-1": 476, "symmetry": "A′ (⊥ b)", "relative_intensity": 11, "raman_active": true, "kinetic_energy": "O 86%", "motion": "stretches Mn–O"}, {"frequency_cm-1": 482, "symmetry": "A″ (∥ b)", "relative_intensity": 0, "raman_active": true, "kinetic_energy": "O 93%", "motion": "stretches Mn–O"}, {"frequency_cm-1": 492, "symmetry": "A′ (⊥ b)", "relative_intensity": 8, "raman_active": true, "kinetic_energy": "O 51%, Mn 45%"}, {"frequency_cm-1": 505, "symmetry": "A′ (⊥ b)", "relative_intensity": 1, "raman_active": true, "kinetic_energy": "O 88%"}, {"frequency_cm-1": 505, "symmetry": "A″ (∥ b)", "relative_intensity": 2, "raman_active": true, "kinetic_energy": "O 85%"}, {"frequency_cm-1": 531, "symmetry": "A′ (⊥ b)", "relative_intensity": 3, "raman_active": true, "kinetic_energy": "O 80%"}, {"frequency_cm-1": 538, "symmetry": "A′ (⊥ b)", "relative_intensity": 8, "raman_active": true, "kinetic_energy": "O 86%"}, {"frequency_cm-1": 554, "symmetry": "A″ (∥ b)", "relative_intensity": 0, "raman_active": true, "kinetic_energy": "O 87%", "motion": "stretches Mn–O"}, {"frequency_cm-1": 560, "symmetry": "A′ (⊥ b)", "relative_intensity": 2, "raman_active": true, "kinetic_energy": "O 91%"}, {"frequency_cm-1": 605, "symmetry": "A″ (∥ b)", "relative_intensity": 0, "raman_active": true, "kinetic_energy": "O 86%", "motion": "stretches Mn–O"}, {"frequency_cm-1": 611, "symmetry": "A′ (⊥ b)", "relative_intensity": 4, "raman_active": true, "kinetic_energy": "O 76%, Mn 24%", "motion": "stretches Mn–O"}, {"frequency_cm-1": 617, "symmetry": "A′ (⊥ b)", "relative_intensity": 7, "raman_active": true, "kinetic_energy": "O 87%", "motion": "stretches Mn–O"}, {"frequency_cm-1": 624, "symmetry": "A″ (∥ b)", "relative_intensity": 9, "raman_active": true, "kinetic_energy": "O 87%", "motion": "stretches Mn–O"}, {"frequency_cm-1": 636, "symmetry": "A′ (⊥ b)", "relative_intensity": 8, "raman_active": true, "kinetic_energy": "O 88%", "motion": "stretches Mn–O"}, {"frequency_cm-1": 653, "symmetry": "A′ (⊥ b)", "relative_intensity": 4, "raman_active": true, "kinetic_energy": "O 82%, Mn 17%", "motion": "stretches Mn–O"}, {"frequency_cm-1": 690, "symmetry": "A′ (⊥ b)", "relative_intensity": 10, "raman_active": true, "kinetic_energy": "O 90%", "motion": "stretches Mn–O and Mg–O"}]}, "ground_state": {"method": "r²SCAN+U", "program": "dft", "energy_above_hull_meV_per_atom": 68, "magnetic_order": "antiferromagnetic"}, "notes_on_the_results": {"notes": ["The Born charges, as means over directions and each element's atoms, are 1.92 for Cu, 2.22 for Mg, 3.87 for Mn and −1.97 for O. A line's dipole needn't follow from the mean Born charges, since their principal values run from 1.18 to 3.35 for Cu, from 1.48 to 6.72 for Mn and from −3.76 to −0.63 for O.", "The remaining notes are on the crystal's structure and ground state.", "In rougher runs, whose k-points may differ, another magnetic order lies only 1.9 meV per Cu or Mn atom above the one that is given, and has a gap in r²SCAN+U that is about 0.3 eV narrower.", "The crystal has moments on Cu, which has no U, and in our tests on such compounds the gap in r²SCAN+U was typically a third of HSE06's."]}, "run_times": {"this_property": ["r²SCAN+U finite-difference Γ-point phonons with their ground state (26 atoms, 98 k-points, spin-polarised): 23 min on 16 vCPUs (Intel Xeon).", "r²SCAN+U single point with Berry-phase polarisation, 47 runs (26 atoms, 7×7×7 k-mesh, spin-polarised): 83 s to 6.6 min each on 16 vCPUs (Intel Xeon), summing to 2.8 h.", "HSE06 single point (26 atoms, 30 k-points, spin-polarised): 72 s on 16 vCPUs (Intel Xeon).", "HSE06 DFPT permittivity and Born charges with their ground state (26 atoms, 30 k-points, further k-points of its own for the field's response, spin-polarised): 8.2 min on 32 vCPUs (Intel Xeon).", "Together these used 55 vCPU-hours."]}}